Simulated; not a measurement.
{"formula": "La2NiZn3Ge4", "space_group": "P-4m2", "property": "optical response and colour of a metal", "method": {"name": "r²SCAN", "program": "dft", "known_error": "In our tests on 21 metals, its reflectance near 633 nm missed the measured one by 4 percentage points in the median, but by 19 to 28 in copper, TiN and AuAl₂, and in an earlier test by 38 in VN."}, "notes": ["The spectrum is that of independent particles, without local fields or spin–orbit coupling. The free electrons' damping isn't calculated, but taken as 0.1 eV. The transitions between bands are smeared by 0.1 eV, and their lifetimes, which would smooth peaks and dips, are left out.", "A reflectance is a flat surface's at normal incidence, and the colour is that of its mirror reflection in daylight. They and ε are means over polarisations. The film is free-standing and has that mean ε, and the sunlight is AM1.5G. The sphere is far smaller than the wavelength, and a value for a range is a mean over photon energy. The dip is the lowest clear local minimum from 390 to 750 nm, and its place is only rough.", "r²SCAN misplaces the f levels of La, so the transitions from or to them are unreliable.", "The lowest plasmon is taken as the first energy at which ε₁ rises through zero with an ε₂ under 2, or under 5 if that zero is sharp. The strongest peak of energy loss can lie far higher. Over 8 eV ε₁ often grazes zero, so the plasmon can be many eV wide, and another zero could have counted. Its energy hasn't been tested against measurement."], "structure": {"cell": {"a": 4.328, "c": 10.145}, "sites": [["La", "2g", 0, 0.5, 0.2399], ["Ni", "1a", 0, 0, 0], ["Zn", "1b", 0.5, 0.5, 0], ["Zn", "2g", 0, 0.5, 0.6347], ["Ge", "1c", 0.5, 0.5, 0.5], ["Ge", "1d", 0, 0, 0.5], ["Ge", "2g", 0, 0.5, 0.8774]], "relaxed_in": "r²SCAN", "starting_structure": "a calculated one from the Alexandria database"}, "values": {"unscreened_plasma_energy_of_free_electrons_eV": 4.33, "least_unscreened_plasma_energy_over_polarisations_eV": 2.38, "polarisation_of_plasmon_and_onset": "across c", "lowest_plasmon_eV": 14.46, "interband_onset_eV": null, "reflectance_percent": {"450 nm": 50, "550 nm": 58, "633 nm": 60, "650 nm": 61}, "permittivity_at_633_nm": {"ε1": -4.6, "ε2": 23}, "dip_in_reflectance": {"wavelength_nm": 410, "reflectance_percent": 47}, "interband_ε2": {"0.5 eV": 49, "0.75 eV": 38, "1 eV": 33, "1.25 eV": 31, "1.5 eV": 30, "2 eV": 22, "3 eV": 13, "5 eV": 9.0}, "plasmonic_quality_−ε1/ε2_at_633_nm": 0.2, "colour_CIELAB": {"L*": 81, "a*": -1, "b*": 7, "C*": 7}, "sunlight_absorbed_by_an_opaque_piece_percent": 40, "daylight_through_a_10_nm_film_percent": 23, "width_of_hyperbolic_range_eV": 0.0, "absorption_of_a_small_sphere_in_water_um2_per_um3": {"400 to 700 nm": 16, "700 to 1350 nm": 4.2}, "mean_interband_ε2_from_800_to_2500_nm": 35}, "ground_state": {"method": "r²SCAN", "program": "dft", "energy_above_hull_meV_per_atom": 63, "magnetic_order": "none"}, "notes_on_the_results": {"notes": ["The free electrons' plasma energy is 4.33 eV (5.0 across c and 2.4 along c). The plasmon is given for light polarised across c, where the crystal conducts best. With the transitions between bands, the lowest plasmon lies at 14.46 eV, where that polarisation's ε₁ rises through zero and ε₂, with the free electrons' part, is 0.42.", "For light polarised across c, the ε₂ of the transitions between bands is already over 1 at 0.3 eV, the lowest energy that is looked at, so no onset is given. A clear window, in which it stays under 1 just above the plasmon, is looked for only where the plasmon lies under 5 eV.", "At 633 nm, by axis, ε is −7.4 + 22i across c and 0.98 + 23i along c. Depending on the polarisation, it reflects 62% across c and 55% along c, a contrast of 7 points.", "The absorption of a small sphere of it in water has no strong, clear peak between 0.5 and 5 eV, but rises to 59 μm² per μm³ by 5 eV. The sphere's plasmon needs ε₁ near −3.5 and a small ε₂.", "From 0.64 eV to 3.80 eV, ε₁ is negative for one polarisation and positive for another. But to count as hyperbolic it has to be larger in size than ε₂ in both, and no such range is 0.05 eV wide. Within that stretch it comes nearest at 0.85 eV, where ε is −22 + 43i across c and 11 + 21i along c."]}, "run_times": {"this_property": ["r²SCAN single point with independent-particle optics (10 atoms, 294 k-points, 147-point k-mesh for the optics, 153 bands, k·p interpolation between the k-points): 1.8 min on 4 vCPUs (AMD EPYC)."]}}